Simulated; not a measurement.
{"formula": "NbS2Cl2", "space_group": "C2/m", "property": "the band gap in LAK, TASK, mTASK or HLE17, semilocal stand-ins for a hybrid", "method": {"name": "a meta-GGA made for gaps, starting from the crystal as relaxed in r²SCAN+rVV10", "program": "VASP 6.6.1", "settings": {"functional": "HLE17"}, "run_in": "HLE17", "in_general": "Each meta-GGA is self-consistent on the ground state's structure and magnetic order, without spin–orbit coupling. In our tests against measured gaps, mean errors for s–p semiconductors and wide-gap insulators were: TASK +0.1 and −0.5 eV, mTASK +0.4 and +0.5, LAK −0.2 and −2.4, HLE17 −0.3 and −1.7, and r²SCAN −0.6 and −2.5. All were low for oxides with empty d shells, and TASK averaged −0.7 in oxides and fluorides. VASP gives the levels, and our own scripts find the band edges. Any check in GPAW calls Libxc through a wrapper of our own for LAK and HLE17, and makes some of its PAW files afresh.", "caveats": ["HLE17's authors scaled its exchange and correlation empirically, partly to match semiconductors' measured band gaps, and this crystal may have been among those used."]}, "structure": {"cell": {"a": 6.258, "b": 11.107, "c": 6.666, "beta": 110.84}, "sites": [["Nb", "4g", 0, 0.129, 0], ["S", "4i", 0.1513, 0, 0.326], ["S", "4i", 0.3448, 0, 0.1413], ["Cl", "8j", 0.2235, 0.2075, 0.769]], "relaxed_in": "r²SCAN+rVV10", "starting_structure": "a measured one from the Crystallography Open Database"}, "values": {"band_gap_in_HLE17_in_eV": 1.68, "excess_of_the_least_direct_gap_over_the_band_gap_in_HLE17_in_eV": 0}, "notes_on_the_results": {"notes": ["Band gap in HLE17, by VASP, on the structure that r²SCAN+rVV10 gave: 1.68 eV, direct, at the zone-boundary point k = (0, 1, 0.5). Here k is in the reciprocal axes of the conventional cell.", "Band gap in r²SCAN+rVV10 itself, by our DFT code in the ground state: 1.64 eV, direct, at the zone-boundary point k = (0, 1, 0.5)."]}, "run_times": {"this_calculation": ["VASP, HLE17 ground state and band-edge search (10 atoms, 45 k-points): 4.7 min on 16 vCPUs (AMD EPYC)."]}}